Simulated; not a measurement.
{"material": "amorphous SiO₂/largely crystalline HfO₂ with an oxide layer of 75% Eu and 25% Rb", "family": "dipole layers between amorphous silica and largely crystalline hafnia", "design": {"dopant": "Rb", "codopant": "Eu", "share": 75}, "added_cations_1e14_per_cm2": {"Eu": 5.44, "Rb": 1.81}, "method": "Learned potentials made this structure. NEP89 quenched the two films, and PET-MAD relaxed them, and then, with every mass set to 25 u, melted the middle of the stack at 5000 K, held it at 3200 K for 4.5 ps, cooled it to 1400 K in 9 ps and then to 100 K, and relaxed it. r²SCAN in VASP at 420 eV (PAW, Γ point, dipole correction) then relaxed it for up to 12 steps, towards 0.12 eV/Å. Atoms tagged 0 stayed where the potentials put them, and those tagged 2 moved as one body. A threshold shift is the vacuum step of a blank, which is the same stack with a layer of HfO₂, less this stack's. The learned potential is poor for open 4f shells, so it melted Y in place of Eu, and only the DFT relaxation tells the two apart. There Eu is trivalent, with its 4f electrons held in the core, so their levels are left out of the gap. Our DFT code has no PAW file of Eu, Gd or Yb with 4f in the core, so VASP calculated these cells. The undoped ones are our DFT code's.", "check_against_measurements": "This method missed its check: for six elements, differences between mean shifts were 0.32 V off, where 0.25 was allowed and predicting no change gives 0.44. That supports a large change's direction, and not its size. The other quantities are unchecked. No measured shift was compared for Eu. No measured shift was compared for Rb.", "limits": "There is no silicon channel, gate metal or fixed charge, and the layer was put at the interface by hand. The potentials have no explicit long-range electrostatics. PET-MAD's energies favour large dipoles more than r²SCAN's do, so it probably exaggerates differences between layers. The slab's free faces can set its gap. The melt's height is fixed by an assumed volume for each oxide, which the added thickness mostly repeats.", "note": "This is one small glass. Its step scatters from glass to glass by 0.6 to 1.2 V, depending on the layer, so only the mean of many is a prediction. A state's shares are of its weight inside VASP's PAW spheres, and another division would give other shares.", "zero_of_the_shifts": "The blank only adds HfO₂ to HfO₂, which should shift nothing, yet its vacuum step lies 0.26 ± 0.05 V from that of the stack with no layer, for an unknown cause. So the zero of these shifts is unsure by about that much, and those from the blank were mostly more negative than the measured ones.", "threshold_shift_of_all_cells_V": {"mean": -0.809, "standard_error": 0.083, "cells": 127, "mean_from_the_stack_with_no_layer": -0.547}, "r2SCAN": {"vacuum_step_hafnia_less_silica_eV": -0.514, "slab_gap_eV": 4.284, "highest_filled_state_shares": {"O": 0.89, "Si": 0.0, "Hf": 0.07, "Rb": 0.0, "Eu": 0.04}, "lowest_empty_state_shares": {"O": 0.33, "Si": 0.09, "Hf": 0.1, "Rb": 0.01, "Eu": 0.47}, "threshold_shift_V": -1.031, "largest_force_left_eV_per_angstrom": 0.155, "dopants": {"Eu": {"effective_coordination_number": 4.79, "oxygen_bond_angstrom": 2.284, "share_of_its_oxygens_on_Si": 0.4, "share_of_its_oxygens_on_Hf": 0.56}, "Rb": {"effective_coordination_number": 6.3, "oxygen_bond_angstrom": 2.993, "share_of_its_oxygens_on_Si": 0.46, "share_of_its_oxygens_on_Hf": 0.54}}, "Si_O_Si_bridges": 44, "oxygens_on_one_Si": 8, "O_O_bonds": 0}, "structure_from_the_learned_potentials": {"cell_angstrom": [10.5, 10.5, 29.0], "elements": "O Si Si Si O O O Si O O O O O O O Si O O Si Si O O Si O O Si O O Si O Si O Si O Si O O O Si O O O O O Si Si O O O Si O O O O Si O O Si O O O O O Si O Si O Si Si Si O O O O O Hf O Hf O O Hf Hf Hf Hf Hf O O O Hf O O O O Hf O Hf O O O O O O O O O O O O O Hf O Hf Hf O Hf Hf O O O O Hf Hf O O O Hf O O Hf O Hf Hf Hf O O O Hf O O O O Hf O O O O O O O Rb O Rb Eu Eu Eu O O O O Eu Eu Eu", "tags": "111010100110101011000100100011101000011111101111011010101000010100111010111121111111212121222221221212221222122122211111211122211122221122122121111111111111111111", "positions_angstrom": [[9.408, 0.006, 10.738], [6.54, 9.802, 10.171], [10.397, 9.487, 11.489], [6.634, 8.382, 7.288], [3.63, 9.516, 15.221], [3.826, 2.789, 8.603], [7.109, 0.84, 10.263], [9.465, 2.589, 8.056], [0.504, 2.255, 7.592], [7.226, 8.902, 11.33], [0.516, 8.534, 10.346], [0.215, 10.23, 7.549], [5.014, 9.867, 10.615], [9.564, 5.928, 5.868], [3.272, 0.867, 11.564], [0.152, 10.073, 5.914], [9.802, 3.707, 14.144], [4.709, 3.747, 10.825], [8.408, 1.641, 5.619], [4.251, 2.934, 7.063], [5.741, 6.997, 7.29], [0.976, 10.387, 12.251], [5.97, 5.375, 7.211], [7.142, 5.053, 6.147], [6.296, 5.894, 11.029], [5.689, 0.572, 5.881], [8.088, 7.968, 6.745], [10.138, 7.206, 8.179], [9.08, 3.655, 12.691], [9.525, 8.588, 12.538], [5.499, 5.024, 9.974], [8.391, 1.663, 7.254], [3.462, 3.908, 9.693], [6.766, 9.087, 8.73], [2.854, 0.858, 5.927], [1.548, 0.157, 5.255], [4.211, 0.313, 5.211], [1.311, 0.966, 9.803], [10.323, 7.183, 9.757], [7.587, 4.356, 12.811], [4.018, 5.427, 9.334], [2.899, 1.552, 14.403], [0.821, 5.992, 10.085], [4.683, 4.481, 6.764], [8.572, 1.374, 10.71], [4.176, 10.04, 12.004], [3.514, 8.632, 12.361], [9.207, 2.384, 9.626], [3.076, 2.492, 6.002], [6.584, 5.64, 12.634], [10.05, 4.422, 11.626], [6.43, 4.784, 8.647], [8.897, 7.014, 10.546], [9.149, 4.119, 7.659], [8.275, 7.805, 11.822], [2.651, 0.53, 7.537], [1.356, 2.444, 12.255], [9.586, 7.378, 6.645], [9.504, 0.503, 5.22], [8.792, 3.213, 5.22], [6.974, 1.133, 5.03], [1.957, 3.779, 10.18], [6.045, 9.573, 6.375], [1.688, 1.116, 11.407], [5.433, 1.809, 6.918], [8.686, 4.574, 6.165], [8.707, 2.145, 12.142], [4.12, 0.498, 14.76], [1.059, 4.805, 11.14], [1.196, 0.878, 8.171], [7.575, 6.913, 12.98], [10.424, 8.464, 5.748], [8.483, 2.876, 20.352], [1.402, 2.912, 16.584], [5.068, 4.996, 20.085], [8.552, 6.67, 18.163], [10.243, 1.18, 22.154], [2.945, 4.429, 16.706], [4.948, 7.748, 20.144], [1.358, 5.679, 16.928], [3.297, 3.888, 19.928], [10.366, 3.621, 19.885], [10.222, 9.119, 19.875], [6.745, 9.158, 19.614], [6.743, 4.959, 23.543], [3.366, 2.84, 18.126], [4.994, 8.911, 23.907], [4.999, 2.5, 20.273], [4.994, 7.543, 22.437], [6.881, 2.566, 18.173], [3.239, 3.709, 21.957], [6.743, 6.427, 22.148], [10.246, 3.708, 21.96], [10.242, 4.958, 23.546], [3.241, 1.179, 22.152], [8.395, 1.258, 17.982], [4.99, 3.662, 23.908], [1.496, 8.908, 23.909], [4.776, 5.378, 16.765], [10.242, 6.427, 22.153], [1.315, 10.297, 19.598], [1.495, 3.661, 23.92], [1.492, 0.85, 23.97], [8.493, 0.854, 23.968], [10.2, 2.125, 18.521], [8.489, 6.106, 23.967], [6.75, 3.706, 21.96], [4.994, 0.852, 23.962], [9.89, 5.317, 18.911], [4.994, 2.293, 22.436], [6.75, 8.956, 21.954], [1.645, 1.424, 18.142], [1.492, 7.542, 22.434], [1.492, 6.104, 23.967], [8.494, 7.545, 22.435], [1.35, 6.413, 18.864], [5.022, 10.227, 19.812], [10.358, 7.906, 18.229], [8.87, 1.35, 16.099], [1.473, 7.809, 20.372], [10.243, 10.205, 23.54], [3.23, 9.227, 19.697], [1.638, 2.458, 20.199], [8.906, 6.329, 16.266], [3.245, 6.428, 22.152], [6.745, 10.208, 23.539], [10.245, 8.957, 21.953], [6.856, 10.384, 17.924], [6.653, 3.693, 19.85], [8.468, 7.779, 20.207], [1.492, 2.295, 22.444], [8.495, 2.297, 22.441], [3.242, 10.204, 23.539], [8.498, 3.662, 23.918], [8.68, 10.343, 19.572], [1.485, 7.426, 14.759], [3.242, 4.957, 23.544], [6.747, 1.179, 22.149], [6.708, 7.75, 18.11], [4.995, 6.104, 23.97], [8.496, 8.911, 23.91], [5.185, 6.308, 18.539], [3.242, 8.956, 21.952], [7.075, 5.29, 18.634], [3.18, 0.04, 18.01], [4.959, 0.182, 13.314], [1.473, 4.936, 20.242], [5.19, 5.556, 13.398], [3.176, 5.445, 18.615], [6.919, 3.932, 15.704], [2.072, 5.256, 12.315], [7.092, 9.445, 15.265], [5.057, 1.18, 18.064], [0.161, 5.747, 15.167], [2.022, 8.908, 16.43], [5.112, 1.199, 15.817], [2.893, 7.899, 18.199], [2.752, 4.642, 14.727], [0.896, 0.25, 16.626], [3.221, 3.304, 13.109], [0.35, 1.776, 15.152], [3.175, 6.854, 13.521]]}, "structure_after_r2SCAN": {"cell_angstrom": [10.5, 10.5, 29.0], "elements": "O Si Si Si O O O Si O O O O O O O Si O O Si Si O O Si O O Si O O Si O Si O Si O Si O O O Si O O O O O Si Si O O O Si O O O O Si O O Si O O O O O Si O Si O Si Si Si O O O O O Hf O Hf O O Hf Hf Hf Hf Hf O O O Hf O O O O Hf O Hf O O O O O O O O O O O O O Hf O Hf Hf O Hf Hf O O O O Hf Hf O O O Hf O O Hf O Hf Hf Hf O O O Hf O O O O Hf O O O O O O O Rb O Rb Eu Eu Eu O O O O Eu Eu Eu", "tags": "111010100110101011000100100011101000011111101111011010101000010100111010111121111111212121222221221212221222122122211111211122211122221122122121111111111111111111", "positions_angstrom": [[9.418, -0.097, 10.608], [6.533, 9.739, 10.172], [10.394, 9.419, 11.43], [6.634, 8.382, 7.288], [3.839, 8.855, 14.929], [3.826, 2.789, 8.603], [7.092, 0.772, 10.314], [9.465, 2.589, 8.056], [0.504, 2.255, 7.592], [7.156, 8.777, 11.319], [0.561, 8.444, 10.34], [0.215, 10.23, 7.549], [4.966, 9.759, 10.416], [9.564, 5.928, 5.868], [3.31, 0.761, 11.501], [0.152, 10.073, 5.914], [9.98, 3.22, 14.187], [4.81, 3.594, 10.813], [8.408, 1.641, 5.619], [4.251, 2.934, 7.063], [5.741, 6.997, 7.29], [0.953, 10.329, 12.215], [5.97, 5.375, 7.211], [7.142, 5.053, 6.147], [6.5, 5.636, 11.093], [5.689, 0.572, 5.881], [8.088, 7.968, 6.745], [10.138, 7.206, 8.179], [9.23, 3.416, 12.779], [9.494, 8.576, 12.496], [5.584, 4.914, 10.033], [8.391, 1.663, 7.254], [3.51, 3.857, 9.752], [6.766, 9.087, 8.73], [2.854, 0.858, 5.927], [1.548, 0.157, 5.255], [4.211, 0.313, 5.211], [1.312, 0.953, 9.798], [10.354, 7.1, 9.758], [7.782, 4.205, 12.978], [4.08, 5.393, 9.492], [3.19, 1.031, 14.365], [0.81, 5.879, 10.13], [4.683, 4.481, 6.764], [8.587, 1.278, 10.675], [4.149, 9.864, 11.804], [3.344, 8.523, 12.05], [9.183, 2.34, 9.613], [3.076, 2.492, 6.002], [6.756, 5.451, 12.718], [10.161, 4.29, 11.76], [6.43, 4.784, 8.647], [8.916, 6.959, 10.53], [9.149, 4.119, 7.659], [8.268, 7.731, 11.803], [2.651, 0.53, 7.537], [1.487, 2.309, 12.335], [9.586, 7.378, 6.645], [9.504, 0.503, 5.22], [8.792, 3.213, 5.22], [6.974, 1.133, 5.03], [2.021, 3.71, 10.268], [6.045, 9.573, 6.375], [1.721, 1.034, 11.392], [5.433, 1.809, 6.918], [8.686, 4.574, 6.165], [8.771, 1.989, 12.115], [4.366, -0.105, 14.615], [1.136, 4.746, 11.24], [1.196, 0.878, 8.171], [7.657, 6.805, 12.984], [10.424, 8.464, 5.748], [9.008, 2.124, 20.287], [1.804, 2.354, 16.652], [5.576, 4.232, 20.014], [9.059, 5.935, 18.163], [10.785, 0.4, 22.085], [3.401, 3.79, 16.702], [5.497, 6.978, 20.138], [1.94, 5.192, 16.898], [3.823, 3.125, 19.877], [10.886, 2.882, 19.838], [10.746, 8.392, 19.842], [7.282, 8.406, 19.58], [7.285, 4.179, 23.474], [3.851, 2.124, 18.056], [5.536, 8.131, 23.838], [5.528, 1.75, 20.211], [5.536, 6.763, 22.368], [7.412, 1.846, 18.134], [3.781, 2.929, 21.888], [7.285, 5.647, 22.079], [10.788, 2.928, 21.891], [10.784, 4.178, 23.477], [3.783, 0.4, 22.083], [8.908, 0.536, 17.986], [5.532, 2.882, 23.839], [2.038, 8.128, 23.84], [5.26, 4.634, 16.748], [10.784, 5.648, 22.084], [1.821, 9.548, 19.534], [2.037, 2.881, 23.851], [2.034, 0.07, 23.9], [9.035, 0.074, 23.899], [10.71, 1.372, 18.511], [9.031, 5.326, 23.898], [7.292, 2.926, 21.891], [5.536, 0.072, 23.892], [10.43, 4.588, 18.87], [5.535, 1.513, 22.367], [7.292, 8.176, 21.885], [2.146, 0.742, 18.116], [2.034, 6.762, 22.365], [2.034, 5.324, 23.898], [9.036, 6.765, 22.366], [1.862, 5.668, 18.868], [5.55, 9.448, 19.739], [10.908, 7.204, 18.192], [9.31, 0.681, 16.1], [2.011, 7.072, 20.323], [10.785, 9.425, 23.471], [3.762, 8.481, 19.674], [2.165, 1.701, 20.144], [9.383, 5.639, 16.284], [3.787, 5.648, 22.083], [7.287, 9.428, 23.47], [10.787, 8.177, 21.884], [7.413, 9.644, 17.886], [7.175, 2.959, 19.806], [9.012, 7.024, 20.15], [2.034, 1.515, 22.374], [9.037, 1.517, 22.372], [3.784, 9.424, 23.47], [9.04, 2.882, 23.849], [9.197, 9.59, 19.562], [1.669, 7.027, 14.727], [3.784, 4.177, 23.475], [7.288, 0.399, 22.08], [7.21, 7.008, 18.096], [5.537, 5.325, 23.901], [9.038, 8.131, 23.841], [5.676, 5.582, 18.518], [3.784, 8.176, 21.883], [7.6, 4.563, 18.62], [3.637, -0.693, 17.977], [5.084, -0.233, 13.089], [1.991, 4.159, 20.204], [5.329, 5.394, 13.416], [3.668, 4.706, 18.611], [7.498, 3.316, 15.781], [2.15, 5.159, 12.415], [7.581, 8.852, 15.233], [5.559, 0.441, 17.98], [0.685, 5.107, 15.104], [2.343, 8.216, 16.538], [5.442, 0.397, 15.694], [3.516, 7.157, 18.205], [2.96, 4.05, 14.765], [1.358, -0.338, 16.595], [3.504, 2.961, 13.05], [0.774, 1.234, 15.098], [3.413, 6.888, 13.45]]}, "run_times": ["melt and quench of 2 cells with the learned potential PET-MAD, 64 runs (162 atoms): 2,958 to 5,435 s each on 4 vCPUs (AMD EPYC, Intel Xeon).", "r²SCAN relaxation in VASP, 127 runs (162 atoms): 1,085 to 6,194 s each on 16 vCPUs (AMD EPYC, Intel Xeon).", "HSE06 single point in VASP, 4 runs (162 atoms): 1,265 to 1,934 s each on 16 vCPUs (AMD EPYC, Intel Xeon)."]}